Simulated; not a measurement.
{"material": "amorphous C₄₈Si₃₉N₁₃ at 2.506 g/cm³", "family": "covalent amorphous films", "design": {"base": "C", "second": "Si", "second_percent": 39, "third": "N", "third_percent": 13, "fourth": null, "fourth_percent": 0, "packing": 90}, "nominal_atomic_percent": {"C": 48.0, "N": 13.0, "Si": 39.0}, "method": "One cell of this glass, which learned potentials quenched from the melt and DFT then relaxed. One cell's values scatter about the glass's. Springs hindered gas molecules from forming while it was hot, and where there is Si they also hinder any O from bonding to C or H. The density is an input. So fast a quench leaves far more dangling bonds than a real film has, and the composition may really crystallise or unmix. VASP then calculated the cells in r²SCAN+rVV10 at one k-point, without spin. A learned potential proposes how the ions follow a strain or a field, and directions in which it slides are pinned. That can leave one cell's modulus a fifth too high. The moduli are Voigt's averages, an upper bound. Neighbours are counted within 0.4 Å of the sum of their covalent radii but not across four-membered rings, and their means are over the atoms other than hydrogen. The mean bond length averages each kind of bond's median, and leaves out bonds to hydrogen. The formation energy is from the elements' crystals and molecules, with no correction. The electrons' responses are plain r²SCAN's. The spectrum is of independent electrons on a finer mesh, with the empty bands raised by HSE06's shift. The index is at 633 nm, from ε∞ in a finite field, with that spectrum's dispersion.", "check_against_measurements": {"summary": "Against measurements on deposited films, at their measured densities, this method's mean error, and its root-mean-square error in a change, were: Young's modulus 15% high and 31% (9 cases, and 4 with no value); index 31% high and 76% (10 cases, and 7 with no value); dielectric constant κ 4% low and 23% (13 cases, and 1 with no value). Over amorphous materials of all sorts, they were 1% high and 2% for 50 bond lengths, and 1% high and 13% for 53 coordination numbers. The index did no better than predicting no change. No formation energy or thermal conductivity was compared.", "properties": {"Young's modulus": {"bar": "missed, with an error in a change of 31%, against a bar of 22% and 143% for predicting no change", "least_change_taken_as_resolved": "37%"}, "dielectric constant κ": {"bar": "missed, with an error in a change of 23%, against a bar of 15% and 40% for predicting no change", "least_change_taken_as_resolved": "27%"}, "mean bond length": {"bar": "missed, with an error in a change of 2.7% among films, against a bar of 2% and 22% for predicting no change", "least_change_taken_as_resolved": "4%"}, "mean coordination number": {"bar": "missed, with an error in a change of 13% (15% among films), against a bar of 10% and 69% for predicting no change", "least_change_taken_as_resolved": "17%"}}, "failed": {"refractive index": "an error in a change of 76%, against a bar of 3.5% and 18% for predicting no change"}}, "atoms_in_the_cell": {"C": 47, "N": 12, "Si": 38}, "density_g_per_cm3": 2.506, "youngs_modulus_gpa": 193.871, "mean_coordination": 3.526, "mean_bond_length_angstrom": 1.813, "formation_energy_ev_per_atom": 0.24, "pressure_gpa": -0.875, "bulk_modulus_gpa": 127.713, "shear_modulus_gpa": 77.735, "hse06_gap_between_levels_at_gamma_ev": 0.365, "failures": ["It gave no response to a field. Its gap in r²SCAN is under 0.25 eV, which is too narrow for a finite field."], "structure_from_the_learned_potential": {"cubic_cell_side_angstrom": 10.605, "positions_angstrom": {"C": [[6.099, 0.165, 3.415], [9.848, 0.341, 4.306], [9.311, 5.258, 9.809], [7.477, 5.924, 4.546], [3.585, 3.257, 7.167], [1.444, 4.777, 4.94], [2.858, 1.588, 9.722], [0.201, 4.211, 4.76], [2.167, 7.913, 5.503], [2.487, 2.195, 0.373], [3.583, 4.683, 9.84], [8.088, 7.048, 5.06], [4.399, 6.192, 6.665], [7.452, 5.132, 1.335], [7.112, 10.433, 4.092], [3.192, 3.739, 2.547], [7.44, 8.203, 1.23], [5.106, 9.403, 9.871], [2.745, 9.069, 7.77], [8.199, 8.5, 7.489], [6.955, 7.835, 2.442], [1.466, 10.474, 3.751], [7.332, 8.506, 8.517], [6.719, 5.544, 10.538], [1.1, 3.556, 9.209], [3.099, 6.618, 7.396], [10.009, 7.078, 1.385], [3.426, 2.1, 6.353], [0.362, 0.669, 3.466], [5.186, 8.057, 10.054], [4.734, 0.443, 0.892], [6.781, 2.052, 0.82], [3.192, 0.281, 9.527], [10.478, 5.942, 7.084], [5.044, 7.051, 5.9], [5.745, 1.273, 0.731], [0.488, 1.923, 2.683], [7.554, 2.994, 8.553], [4.089, 7.258, 0.041], [2.662, 8.023, 6.962], [3.052, 2.249, 5.033], [3.966, 10.105, 10.58], [5.416, 7.927, 5.002], [9.949, 9.876, 5.225], [3.132, 10.241, 8.209], [8.159, 1.304, 6.348], [1.314, 3.295, 0.105]], "N": [[9.55, 2.111, 10.486], [6.146, 3.534, 6.102], [3.84, 10.208, 5.316], [3.851, 9.003, 2.757], [1.594, 8.399, 1.219], [1.268, 6.573, 9.606], [8.282, 2.719, 3.472], [7.601, 5.659, 7.462], [9.982, 4.19, 1.927], [5.679, 0.682, 7.595], [7.934, 0.28, 9.406], [10.014, 9.011, 10.133]], "Si": [[9.994, 3.322, 3.376], [4.908, 5.471, 0.267], [6.632, 6.022, 2.83], [2.96, 6.371, 9.308], [4.551, 10.603, 2.609], [8.284, 1.257, 4.496], [4.563, 4.378, 6.169], [10.58, 1.993, 9.019], [4.995, 4.353, 2.373], [9.186, 8.874, 1.146], [8.758, 6.85, 6.863], [10.498, 2.789, 1.089], [9.08, 2.564, 7.396], [6.459, 10.151, 8.811], [0.872, 8.992, 4.67], [0.204, 5.335, 8.9], [2.404, 2.001, 2.222], [4.103, 0.442, 6.839], [8.953, 10.104, 6.738], [1.553, 6.179, 6.19], [6.906, 7.434, 10.095], [9.745, 4.421, 6.202], [7.934, 1.891, 9.998], [3.263, 8.606, 1.122], [0.505, 7.701, 0.034], [2.795, 4.062, 0.789], [0.411, 8.142, 2.503], [7.106, 8.467, 4.233], [7.421, 4.711, 5.986], [9.25, 5.46, 1.004], [3.783, 8.654, 4.544], [6.625, 2.127, 7.152], [7.116, 3.339, 2.146], [3.028, 3.98, 4.396], [2.999, 0.67, 4.208], [7.751, 4.833, 9.033], [9.624, 10.286, 9.021], [2.911, 3.251, 8.771]]}}, "structure_relaxed_by_dft": {"cubic_cell_side_angstrom": 10.605, "positions_angstrom": {"C": [[6.275, 10.434, 3.354], [9.964, 0.458, 4.396], [9.284, 5.294, 9.83], [7.459, 5.954, 4.534], [3.553, 3.227, 7.138], [1.435, 4.716, 4.986], [2.865, 1.639, 9.698], [0.176, 4.171, 4.817], [2.134, 7.882, 5.507], [2.346, 2.149, 0.299], [3.549, 4.686, 9.847], [8.145, 7.035, 5.058], [4.369, 6.164, 6.642], [7.421, 5.13, 1.344], [7.306, 10.402, 4.079], [3.192, 3.754, 2.495], [7.447, 8.19, 1.188], [5.072, 9.401, 9.873], [2.693, 9.07, 7.764], [8.202, 8.543, 7.493], [6.92, 7.838, 2.409], [1.561, 10.533, 3.769], [7.314, 8.508, 8.521], [6.697, 5.547, 10.526], [1.069, 3.553, 9.171], [3.126, 6.636, 7.416], [9.964, 7.107, 1.424], [3.415, 2.059, 6.327], [0.469, 0.732, 3.492], [5.156, 8.053, 10.051], [4.764, 0.384, 0.887], [6.774, 2.047, 0.836], [3.181, 0.287, 9.526], [10.466, 5.941, 7.1], [5.078, 7.028, 5.926], [5.7, 1.298, 0.764], [0.542, 1.967, 2.683], [7.547, 3.004, 8.589], [4.067, 7.249, 0.046], [2.658, 8.026, 6.949], [3.111, 2.194, 4.987], [3.917, 10.128, 10.583], [5.459, 7.871, 4.998], [10.045, 10.003, 5.301], [3.111, 10.224, 8.236], [8.14, 1.331, 6.368], [1.35, 3.252, 0.067]], "N": [[9.566, 2.114, 10.506], [6.139, 3.555, 6.136], [3.898, 10.144, 5.304], [3.847, 8.891, 2.757], [1.558, 8.401, 1.225], [1.249, 6.567, 9.618], [8.276, 2.738, 3.44], [7.597, 5.672, 7.477], [10.032, 4.232, 1.926], [5.678, 0.678, 7.616], [7.946, 0.272, 9.395], [9.986, 9.009, 10.136]], "Si": [[10.002, 3.339, 3.373], [4.895, 5.445, 0.265], [6.567, 6.053, 2.814], [2.952, 6.385, 9.306], [4.695, 10.423, 2.595], [8.332, 1.323, 4.529], [4.538, 4.355, 6.12], [10.569, 1.959, 9.021], [4.979, 4.4, 2.37], [9.148, 8.906, 1.149], [8.764, 6.873, 6.895], [10.51, 2.805, 1.099], [9.076, 2.58, 7.432], [6.441, 10.141, 8.823], [0.903, 9.042, 4.666], [0.177, 5.325, 8.909], [2.428, 2.045, 2.17], [4.125, 0.384, 6.826], [8.907, 10.154, 6.739], [1.537, 6.153, 6.202], [6.897, 7.426, 10.078], [9.691, 4.439, 6.226], [7.946, 1.874, 10.026], [3.225, 8.569, 1.131], [0.467, 7.692, 0.04], [2.563, 4.419, 0.852], [0.333, 8.239, 2.5], [7.166, 8.425, 4.197], [7.412, 4.739, 5.971], [9.223, 5.486, 1.025], [3.792, 8.569, 4.542], [6.621, 2.139, 7.185], [7.075, 3.368, 2.12], [2.987, 3.932, 4.359], [3.201, 0.654, 4.084], [7.723, 4.845, 9.045], [9.622, 10.27, 9.013], [2.883, 3.279, 8.753]]}}, "run_times": ["melt and quenches on learned NEPs in LAMMPS, and an anneal on PET-MAD-S 1.6, 6 runs (97 to 103 atoms): 4,354 to 4,769 s each on 4 vCPUs (AMD EPYC).", "r²SCAN+rVV10 relaxation in VASP, 6 runs (97 to 103 atoms): 324 to 557 s each on 16 vCPUs (AMD EPYC).", "a step, with no result, 4 runs: 40 to 82 s each on 16 vCPUs (AMD EPYC, Intel Xeon).", "r²SCAN+rVV10 elastic constants in VASP, 6 runs (97 to 103 atoms): 621 to 1,167 s each on 16 vCPUs (AMD EPYC).", "HSE06 levels in VASP, 4 runs (97 to 103 atoms): 71 to 502 s each on 16 vCPUs (AMD EPYC).", "r²SCAN optical spectrum in VASP, 4 runs (97 to 103 atoms): 554 to 605 s each on 16 vCPUs (AMD EPYC)."]}